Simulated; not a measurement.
{"formula": "YAu2Zn3", "space_group": "P6/mmm", "property": "Mössbauer parameters", "of": {"nucleus": "197Au"}, "method": {"name": "r²SCAN", "program": "dft", "known_error": "Those of linear gold(I) were 11 to 38% too small, and those of square-planar gold(III) up to 1.9 mm/s off, most of all where the measured one is near zero."}, "notes": ["Spin–orbit coupling is left out, which can move the gradients at and beside Au. In our tests it moved some heavy elements' by next to nothing, and Bi's in Bi₂Se₃ by over half.", "The line was fitted to shifts from −1.47 to +2.45 mm/s, so one outside that range may be further off."], "structure": {"cell": {"a": 5.29, "c": 4.427}, "sites": [["Y", "1a", 0, 0, 0], ["Au", "2c", "1/3", "2/3", 0], ["Zn", "3g", 0.5, 0, 0.5]], "relaxed_in": "r²SCAN", "starting_structure": "a calculated one from the Open Quantum Materials Database"}, "values": {"sites": {"Au": {"isomer_shift_mm_per_s": null, "quadrupole_splitting_mm_per_s": -1.08, "Vzz_1e21_V_per_m2": -10.2, "asymmetry": 0, "Vzz_axis": "along c"}}}, "ground_state": {"method": "r²SCAN", "program": "dft", "energy_above_hull_meV_per_atom": 0, "magnetic_order": "none"}, "notes_on_the_results": {"notes": ["The parameters are for atoms at rest. Velocities are for the γ ray of 77.3 keV. The splitting has the sign of eQVzz, for the ground level's tabulated quadrupole moment Q of +547 mb (Stone, IAEA, INDC(NDS)-0833, 2021).", "At Au the isomer shift comes out as +3.36 mm/s.", "By Löwdin's projections in the DFT code, Au's d orbitals hold 9.69 electrons, and dxy + dx²−y² − (dxz + dyz)/2 − dz² is −0.01, with z along the axis of Vzz. These counts move charge from anions to cations, so they compare only between sites with like neighbours, and to about 0.03 electron. A positive imbalance makes Vzz more positive, but uneven p orbitals, which aren't counted, often outweigh it.", "The isomer shift is against a source in Pt, from the density at the nucleus by a straight line that is fitted to the measured shifts of 12 sites. It misses those by nearly a fifth of their range, so the shift isn't given as a value."]}, "run_times": {"this_property": ["r²SCAN single point with electric field gradients (6 atoms, 4,864 k-points): 20 s on 4 vCPUs (Intel Xeon).", "r²SCAN single point with electric field gradients on a coarser k-mesh as a check (6 atoms, 2,160 k-points): 15 s on 4 vCPUs (Intel Xeon).", "r²SCAN single point (6 atoms, 1,100 k-points): 12 s on 4 vCPUs (AMD EPYC).", "Together these used 3.1 vCPU-minutes."]}}